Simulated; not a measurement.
{"formula": "Ti3NiRu2", "space_group": "P4/mmm", "property": "Mössbauer parameters", "of": {"nucleus": "99Ru"}, "method": {"name": "r²SCAN", "program": "dft", "known_error": "In our tests its isomer shifts missed 11 measured ones by 0.06 mm/s on average, of a range of 1.9."}, "notes": ["The parameters are for atoms at rest. Velocities are for the γ ray of 89.4 keV. The coupling is eQVzz, for the excited level's tabulated quadrupole moment Q of +231 mb (Stone, IAEA, INDC(NDS)-0833, 2021).", "The hyperfine field rests on the calculated magnetic order, leaves out its orbital and dipolar parts, which can be as large, and isn't given as a value. In our tests on two oxides, with parallel spins, it was 0.9 and 2.9 times the measured one.", "The isomer shift is against Ru metal, from the density at the nucleus by a straight line that is fitted to the measured shifts of 11 sites. Four of those are complex ions, which we calculated in salts of our own choice. We haven't compared this nucleus's calculated couplings with measured ones.", "The gradients are those of the magnetic state, whose order, uneven filling of the orbitals or slight distortion can give a site a gradient or an asymmetry that the structure's symmetry forbids.", "The remaining notes are on the crystal's structure and ground state.", "r²SCAN can give a metal moments that are too large, or that the real one lacks, and can choose the wrong order."], "structure": {"cell": {"a": 3.067, "c": 8.996}, "sites": [["Ti", "1a", 0, 0, 0], ["Ti", "2g", 0, 0, 0.3383], ["Ni", "1d", 0.5, 0.5, 0.5], ["Ru", "2h", 0.5, 0.5, 0.1711]], "relaxed_in": "r²SCAN", "starting_structure": "a calculated one from the Alexandria database"}, "values": {"sites": {"Ru": {"isomer_shift_mm_per_s": 0.06, "quadrupole_coupling_mm_per_s": 0.02, "Vzz_1e21_V_per_m2": 0.21, "asymmetry": 0, "Vzz_axis": "along c", "contact_hyperfine_field_T": null}}}, "ground_state": {"method": "r²SCAN", "program": "dft", "energy_above_hull_meV_per_atom": 28, "magnetic_order": "antiferromagnetic"}, "notes_on_the_results": {"notes": ["At Ru the calculation gives a contact hyperfine field of size 7.1 T.", "By Löwdin's projections, Ru's d orbitals hold 7.44 electrons, and dxy + dx²−y² − (dxz + dyz)/2 − dz² is 0.00, with z along the axis of Vzz. These counts move charge from anions to cations, so they compare only between sites with like neighbours, and to about 0.03 electron. A positive imbalance makes Vzz more positive, but uneven p orbitals, which aren't counted, often outweigh it."]}, "run_times": {"this_property": ["r²SCAN single point with electric field gradients, 4 runs (12 atoms, spin-polarised): from 24 s (512 k-points) to 37 s (1,125 k-points) on 16 vCPUs (AMD EPYC), summing to 1.9 min.", "r²SCAN single point, 2 runs (12 atoms, 512 k-points, spin-polarised): 19 to 28 s each on 16 vCPUs (AMD EPYC).", "Together these used 43 vCPU-minutes."]}}